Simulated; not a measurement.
{"formula": "Y2PdSn", "space_group": "Amm2", "property": "electric field gradients and quadrupole couplings", "method": {"name": "r²SCAN", "program": "our DFT code", "known_error": "In our tests on 74 crystals, 83 quadrupole couplings of various elements lay typically 10% from the measured ones, and within 25% four times in five, though small ones can be far off."}, "notes": ["The gradients are for atoms at rest. Vzz is the tensor's principal value of largest size. A coupling is the size of eQVzz/h, for the isotope's tabulated quadrupole moment Q (Stone, IAEA, INDC(NDS)-0833, 2021). A site's number counts its element's sites in the structure's order.", "Spin–orbit coupling is left out, which can move the gradients at and beside Sn. In our tests it moved some heavy elements' by next to nothing, and Bi's in Bi₂Se₃ by over half.", "The gradient at Pd is what is left of large parts that cancel. In our repeats of gradients over 0.3 × 10²¹ V/m² that passed our other checks, our DFT code's and VASP's sizes differed by over a quarter at 3 of 36 sites of Pd and 12 of 55 of Pt."], "caution": "Some of these results are doubtful; see the notes after them.", "values": {"sites": {"Y1": {"Vzz_1e21_V_per_m2": -0.64, "asymmetry": 0.92}, "Y2": {"Vzz_1e21_V_per_m2": 1.27, "asymmetry": 0.58}, "Pd": {"Vzz_1e21_V_per_m2": 10.2, "asymmetry": 0.15, "Vzz_axis": "along b", "isotope": "105Pd", "quadrupole_coupling_size_MHz": 163, "highest_NQR_line_MHz": 48.6}, "Sn": {"Vzz_1e21_V_per_m2": -2.0, "asymmetry": 0.88}}}, "structure": {"cell": {"a": 4.458, "b": 4.024, "c": 11.222}, "sites": [["Y", "2a", 0, 0, 0], ["Y", "2b", 0.5, 0, 0.2843], ["Pd", "2a", 0, 0, 0.7289], ["Sn", "2b", 0.5, 0, 0.5655]], "relaxed_in": "r²SCAN", "starting_structure": "a calculated one from the Open Quantum Materials Database"}, "ground_state": {"method": "r²SCAN", "program": "our DFT code", "energy_above_hull_meV_per_atom": 60, "magnetic_order": "none"}, "notes_on_the_results": {"notes": ["By Löwdin's projections, Pd's d orbitals hold 9.32 electrons, and dxy + dx²−y² − (dxz + dyz)/2 − dz² is −0.04, with z along the axis of Vzz. These counts move charge from anions to cations, so they compare only between sites with like neighbours, and to about 0.03 electron. A positive imbalance makes Vzz more positive, but uneven p orbitals, which aren't counted, often outweigh it.", "At Y1, Y2 and Sn, a coarser mesh of k-points may change the gradient by up to a quarter, or by 0.04 × 10²¹ V/m² where it is small.", "Where the asymmetry is near 1, Vzz's sign and axis say little.", "The remaining notes are on the crystal's structure and ground state.", "Another structure of this formula, one from Alexandria in space group P2_1/m, lies 43 meV per atom below the crystal."]}, "run_times": {"this_property": ["Our DFT code, r²SCAN single point with electric field gradients, 2 runs (4 atoms): 11 s (3,900 k-points) and 33 s (10,164 k-points) on 16 vCPUs (AMD EPYC).", "Our DFT code, r²SCAN single point (4 atoms, 2,112 k-points): 66 s on 4 vCPUs (Intel Xeon).", "Together these used 16 vCPU-minutes."]}}